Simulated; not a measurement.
{"formula": "WNi9Sb2", "space_group": "P4/mmm", "property": "plasma frequency and Fermi velocity", "method": {"name": "r²SCAN", "program": "The DFT code and BoltzTraP2 26.3.1", "known_error": "In our tests on 28 metals, its plasma frequencies missed the measured ones by 13% in the median and were mostly too high, most of all in the magnets Fe and FeSn, at 1.7 and 2.6 times the measured."}, "notes": ["BoltzTraP2 interpolated the bands from 860 irreducible k-points. The sums over the Fermi surface are at 300 K, without spin–orbit coupling. The plasma frequency is Drude's, unscreened. All electrons are taken to have one mean free path λ, which isn't calculated. Correlations that make electrons heavier are left out.", "These are the figures of the magnetic order that is given, and can change much with that order."], "caution": "The crystal's structure or ground state is in some doubt; see the notes after the results.", "structure": {"cell": {"a": 3.654, "c": 11.079}, "sites": [["W", "1a", 0, 0, 0], ["Ni", "1c", 0.5, 0.5, 0], ["Ni", "2e", 0, 0.5, 0.5], ["Ni", "2h", 0.5, 0.5, 0.3272], ["Ni", "4i", 0, 0.5, 0.1554], ["Sb", "2g", 0, 0, 0.3324]], "relaxed_in": "r²SCAN", "starting_structure": "a calculated one from the Alexandria database"}, "values": {"plasma_frequency_eV": 2.58, "rms_fermi_velocity_1e5_m_per_s": 1.95, "resistivity_times_mean_free_path_1e-16_ohm_m2": 16.7, "lowest_plasma_frequency_eV": 1.95, "highest_plasma_frequency_eV": 2.84, "resistivity_times_mean_free_path_along_best_axis_1e-16_ohm_m2": 14.4, "resistivity_times_mean_free_path_along_worst_axis_1e-16_ohm_m2": 24.5, "spin_polarisation_of_current_percent": 22}, "ground_state": {"method": "r²SCAN", "program": "dft", "energy_above_hull_meV_per_atom": 68, "magnetic_order": "ferromagnetic", "kind_of_order_is_decided_in_this_method": false}, "notes_on_the_results": {"notes": ["The plasma frequency is 2.84 eV in the ab plane and 1.95 along c, with a root mean square of 2.58.", "The resistivity times λ is 14.4 × 10⁻¹⁶ Ω m² in the ab plane and 24.5 along c, with a harmonic mean of 16.7.", "The mean plasma frequency is 2.02 eV for the majority spin and 1.61 eV for the minority spin, which add in squares. In these sums the two spins have 0.35 and 0.48 states per eV and atom, with root-mean-square velocities of 2.34 and 1.60 × 10⁵ m/s. With one relaxation time, the current's spin polarisation is 22%, in favour of the majority spin.", "The remaining notes are on the crystal's structure and ground state.", "The magnetic order is undecided, since the lowest states are too close to rank with confidence. DFT often gives a metal weak moments that the real one lacks, so this one's may not be real."]}, "run_times": {"this_property": ["r²SCAN single point with band energies, 9 runs (12 atoms, 784 k-points, spin-polarised): from 23 s (bands at 140 k-points) to 50 s (bands at 320 k-points) on 16 vCPUs, summing to 5.2 min.", "BoltzTraP2, band interpolation and Boltzmann transport, 4 runs (12 atoms, 19 bands): from 6 s (60 irreducible k-points) to 11 s (860 irreducible k-points) on 4 vCPUs (AMD EPYC), summing to 29 s.", "Together these used 85 vCPU-minutes."]}}